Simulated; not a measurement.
{"material": "amorphous SiO₂/largely crystalline HfO₂ with an oxide layer of 50% Al and 50% Ca", "family": "dipole layers between amorphous silica and largely crystalline hafnia", "design": {"dopant": "Ca", "codopant": "Al", "share": 50}, "added_cations_1e14_per_cm2": {"Al": 3.63, "Ca": 3.63}, "method": "Learned potentials made this structure. NEP89 quenched the two films, and PET-MAD relaxed them, and then, with every mass set to 25 u, melted the middle of the stack at 5000 K, held it at 3200 K for 4.5 ps, cooled it to 1400 K in 9 ps and then to 100 K, and relaxed it. r²SCAN at 500 eV (PAW, Γ point, dipole correction) then relaxed it for up to 12 steps, towards 0.12 eV/Å. Atoms tagged 0 stayed where the potentials put them, and those tagged 2 moved as one body. The undoped stacks' and crystalline oxides' values were calculated beforehand in the DFT code, with the same PAW files. A threshold shift is the vacuum step of a blank, which is the same stack with a layer of HfO₂, less this stack's.", "check_against_measurements": "This method missed its check: for six elements, differences between mean shifts were 0.32 V off, where 0.25 was allowed and predicting no change gives 0.44. That supports a large change's direction, and not its size. The other quantities are unchecked. Measured with Al alone, in other stacks: +40 mV for each 10¹⁴/cm² (Suarez-Segovia et al., IEEE Electron Device Letters), and +0.12 V for 0.56 nm of its oxide (Zheng et al., IEEE Transactions on Electron Devices, 2022). No measured shift was compared for Ca.", "limits": "There is no silicon channel, gate metal or fixed charge, and the layer was put at the interface by hand. The potentials have no explicit long-range electrostatics. PET-MAD's energies favour large dipoles more than r²SCAN's do, so it probably exaggerates differences between layers. The slab's free faces can set its gap. The melt's height is fixed by an assumed volume for each oxide, which the added thickness mostly repeats.", "note": "This is one small glass. Its step scatters from glass to glass by 0.6 to 1.2 V, depending on the layer, so only the mean of many is a prediction. A state's shares are as the DFT code divides it among the atoms, and another division would give other shares.", "zero_of_the_shifts": "The blank only adds HfO₂ to HfO₂, which should shift nothing, yet its vacuum step lies 0.26 ± 0.05 V from that of the stack with no layer, for an unknown cause. So the zero of these shifts is unsure by about that much, and those from the blank were mostly more negative than the measured ones.", "threshold_shift_of_all_cells_V": {"mean": -0.407, "standard_error": 0.08, "cells": 128, "mean_from_the_stack_with_no_layer": -0.143}, "r2SCAN": {"vacuum_step_hafnia_less_silica_eV": -1.051, "slab_gap_eV": 3.715, "highest_filled_state_shares": {"O": 0.94, "Si": 0.04, "Hf": 0.0, "Al": 0.0, "Ca": 0.01}, "lowest_empty_state_shares": {"O": 0.4, "Si": 0.0, "Hf": 0.6, "Al": 0.0, "Ca": 0.0}, "threshold_shift_V": -0.508, "largest_force_left_eV_per_angstrom": 0.053, "dopants": {"Al": {"effective_coordination_number": 4.07, "oxygen_bond_angstrom": 1.785, "share_of_its_oxygens_on_Si": 0.38, "share_of_its_oxygens_on_Hf": 0.54}, "Ca": {"effective_coordination_number": 5.09, "oxygen_bond_angstrom": 2.337, "share_of_its_oxygens_on_Si": 0.61, "share_of_its_oxygens_on_Hf": 0.44}}, "Si_O_Si_bridges": 40, "oxygens_on_one_Si": 15, "O_O_bonds": 0}, "structure_from_the_learned_potentials": {"cell_angstrom": [10.5, 10.5, 29.0], "elements": "O O Si O O O O Si Si O O Si O O O Si O O Si Si Si O O Si O O O Si O O Si Si O O O O O Si Si O O O Si Si O O Si O O Si O O O O O O O O O Si O Si Si O O O O Si Si O O Si O Hf O Hf O Hf Hf O O Hf Hf O O O O Hf O O O O O O O Hf O Hf O Hf O Hf O O Hf O O Hf O O O Hf O Hf O O O O O Hf O O O Hf O O O O Hf Hf O Hf Hf Hf O O O Hf O O O O O Hf Al O Ca O O Al Al O O O Ca O Ca O O Al Ca O", "tags": "011101000101001110010010000011001100010010101110111010100001101011110111112211121121222211222112111112122111222222221111121112121221121222211222111111111111111111", "positions_angstrom": [[2.293, 9.936, 7.384], [7.828, 0.807, 10.184], [5.775, 8.919, 11.612], [6.59, 4.98, 13.0], [10.026, 10.475, 7.589], [2.085, 6.45, 13.346], [7.614, 9.796, 6.28], [3.198, 8.731, 6.789], [0.568, 2.601, 8.857], [5.676, 3.442, 15.092], [9.346, 1.275, 5.492], [4.184, 1.492, 11.539], [1.461, 1.271, 8.864], [9.196, 4.045, 5.623], [3.291, 2.273, 15.226], [6.909, 6.937, 9.651], [8.121, 7.911, 9.43], [6.15, 9.936, 8.436], [1.002, 10.329, 8.283], [7.72, 4.819, 11.873], [3.392, 6.002, 7.666], [3.493, 7.612, 7.942], [7.202, 9.012, 12.262], [0.441, 7.893, 5.989], [5.853, 1.203, 6.474], [0.282, 7.858, 7.631], [1.754, 5.787, 7.732], [6.083, 5.442, 6.931], [7.269, 5.668, 10.602], [5.349, 0.282, 10.852], [0.398, 6.431, 8.441], [9.341, 2.633, 6.413], [9.041, 5.5, 12.566], [3.827, 2.628, 10.44], [2.081, 8.043, 5.717], [0.166, 2.857, 7.315], [4.703, 9.292, 6.308], [3.07, 4.031, 9.94], [6.062, 10.117, 6.819], [10.09, 9.16, 5.408], [4.771, 2.074, 12.903], [6.029, 2.026, 8.935], [2.37, 4.933, 12.854], [9.2, 10.286, 6.184], [0.7, 9.426, 9.647], [1.564, 3.712, 9.44], [3.004, 9.399, 12.33], [9.614, 5.577, 7.845], [9.59, 1.049, 11.956], [4.325, 2.984, 14.268], [9.747, 2.55, 9.755], [6.267, 6.156, 8.374], [3.634, 4.338, 13.655], [4.55, 5.86, 6.464], [2.955, 0.465, 11.802], [10.116, 6.56, 5.477], [7.469, 5.895, 6.158], [5.995, 3.833, 6.935], [8.076, 2.392, 7.392], [6.357, 0.603, 9.558], [4.55, 8.994, 12.634], [9.087, 5.544, 6.269], [8.815, 1.978, 10.935], [3.85, 4.76, 8.635], [2.554, 8.396, 11.142], [2.85, 4.93, 11.268], [5.678, 7.853, 10.422], [1.002, 8.188, 10.726], [6.465, 2.39, 7.417], [7.965, 3.234, 11.494], [0.672, 6.76, 9.981], [8.904, 2.532, 15.771], [4.578, 2.019, 18.124], [8.125, 0.539, 19.532], [4.711, 0.48, 21.583], [8.203, 1.742, 23.162], [2.328, 8.052, 16.087], [1.514, 6.162, 19.547], [9.008, 9.732, 16.191], [6.449, 2.893, 23.59], [7.798, 10.063, 17.838], [6.411, 8.473, 17.514], [9.949, 4.327, 22.059], [9.686, 1.769, 19.251], [4.71, 5.73, 21.577], [9.956, 0.451, 23.536], [1.199, 0.485, 21.578], [4.705, 6.989, 23.159], [6.602, 1.817, 19.539], [3.327, 7.238, 19.536], [9.958, 8.142, 23.589], [8.206, 8.458, 21.775], [4.707, 8.456, 21.77], [0.1, 10.06, 17.607], [8.901, 5.024, 17.72], [4.703, 1.742, 23.162], [6.537, 4.534, 19.774], [4.822, 5.88, 19.265], [8.653, 3.66, 14.56], [6.186, 3.187, 18.086], [4.84, 9.764, 17.769], [1.2, 1.742, 23.16], [1.33, 7.958, 18.529], [1.2, 3.209, 21.769], [1.202, 6.993, 23.155], [2.88, 10.182, 19.53], [4.757, 7.244, 17.484], [10.452, 3.509, 18.301], [6.459, 0.451, 23.533], [4.702, 3.204, 21.767], [2.952, 5.7, 23.521], [9.955, 9.579, 22.062], [8.198, 5.735, 21.578], [2.951, 4.323, 22.056], [8.2, 3.208, 21.771], [1.194, 5.733, 21.575], [10.328, 2.962, 16.375], [3.073, 4.769, 19.965], [6.4, 9.773, 19.97], [1.214, 7.739, 14.546], [9.211, 7.765, 17.203], [2.953, 8.14, 23.587], [1.572, 2.226, 18.521], [4.836, 0.51, 19.388], [9.905, 4.451, 20.015], [6.453, 5.7, 23.535], [4.855, 4.623, 17.747], [6.453, 8.141, 23.592], [3.186, 8.443, 17.838], [6.458, 9.575, 22.064], [8.211, 0.484, 21.58], [0.94, 0.542, 19.242], [8.348, 5.848, 19.5], [6.451, 4.326, 22.061], [1.282, 4.978, 17.973], [9.95, 2.894, 23.589], [2.953, 0.45, 23.529], [8.204, 6.99, 23.163], [2.952, 2.891, 23.587], [7.262, 8.775, 15.705], [9.852, 9.693, 19.939], [1.205, 8.459, 21.765], [9.949, 5.701, 23.531], [2.956, 9.575, 22.062], [10.014, 4.772, 13.83], [9.917, 7.025, 19.701], [8.95, 9.402, 10.782], [0.991, 4.106, 13.193], [10.231, 6.122, 15.029], [6.947, 4.534, 14.634], [10.166, 8.428, 18.599], [2.076, 9.386, 13.627], [6.816, 7.062, 18.956], [0.032, 8.387, 11.978], [8.102, 7.552, 13.784], [7.532, 5.967, 15.469], [2.984, 3.356, 17.137], [9.082, 1.018, 15.197], [10.017, 8.931, 14.653], [9.025, 6.172, 16.383], [0.33, 0.45, 13.605], [7.711, 2.632, 16.87]]}, "structure_after_r2SCAN": {"cell_angstrom": [10.5, 10.5, 29.0], "elements": "O O Si O O O O Si Si O O Si O O O Si O O Si Si Si O O Si O O O Si O O Si Si O O O O O Si Si O O O Si Si O O Si O O Si O O O O O O O O O Si O Si Si O O O O Si Si O O Si O Hf O Hf O Hf Hf O O Hf Hf O O O O Hf O O O O O O O Hf O Hf O Hf O Hf O O Hf O O Hf O O O Hf O Hf O O O O O Hf O O O Hf O O O O Hf Hf O Hf Hf Hf O O O Hf O O O O O Hf Al O Ca O O Al Al O O O Ca O Ca O O Al Ca O", "tags": "011101000101001110010010000011001100010010101110111010100001101011110111112211121121222211222112111112122111222222221111121112121221121222211222111111111111111111", "positions_angstrom": [[2.293, 9.936, 7.384], [7.83, 0.798, 10.155], [5.881, 8.828, 11.59], [6.921, 5.103, 13.042], [10.026, 10.475, 7.589], [2.266, 6.271, 13.278], [7.614, 9.796, 6.28], [3.198, 8.731, 6.789], [0.568, 2.601, 8.857], [5.977, 3.187, 14.853], [9.346, 1.275, 5.492], [4.171, 1.354, 11.464], [1.461, 1.271, 8.864], [9.196, 4.045, 5.623], [3.58, 2.082, 15.164], [7.006, 6.892, 9.618], [8.179, 7.885, 9.301], [6.15, 9.936, 8.436], [1.002, 10.329, 8.283], [7.949, 4.792, 11.839], [3.392, 6.002, 7.666], [3.493, 7.612, 7.942], [7.317, 8.921, 12.216], [0.441, 7.893, 5.989], [5.853, 1.203, 6.474], [0.282, 7.858, 7.631], [1.754, 5.787, 7.732], [6.083, 5.442, 6.931], [7.497, 5.662, 10.574], [5.361, 0.195, 10.808], [0.398, 6.431, 8.441], [9.341, 2.633, 6.413], [9.361, 5.288, 12.498], [3.767, 2.468, 10.352], [2.081, 8.043, 5.717], [0.166, 2.857, 7.315], [4.703, 9.292, 6.308], [3.106, 3.945, 9.899], [6.062, 10.117, 6.819], [10.09, 9.16, 5.408], [4.862, 1.95, 12.759], [6.029, 2.026, 8.935], [2.594, 4.756, 12.82], [9.2, 10.286, 6.184], [0.767, 9.411, 9.616], [1.571, 3.71, 9.439], [3.104, 9.228, 12.334], [9.614, 5.577, 7.845], [9.635, 0.987, 11.872], [4.546, 2.817, 14.169], [9.736, 2.566, 9.733], [6.267, 6.156, 8.374], [3.878, 4.214, 13.623], [4.55, 5.86, 6.464], [2.986, 0.3, 11.818], [10.116, 6.56, 5.477], [7.469, 5.895, 6.158], [5.995, 3.833, 6.935], [8.076, 2.392, 7.392], [6.359, 0.598, 9.545], [4.66, 8.873, 12.61], [9.087, 5.544, 6.269], [8.832, 1.945, 10.913], [3.85, 4.76, 8.635], [2.613, 8.282, 11.11], [3.038, 4.822, 11.238], [5.774, 7.759, 10.409], [1.053, 8.187, 10.695], [6.465, 2.39, 7.417], [7.972, 3.186, 11.491], [0.658, 6.762, 9.984], [9.15, 2.176, 15.629], [4.967, 1.577, 18.12], [8.538, 0.096, 19.495], [5.128, -0.045, 21.512], [8.62, 1.217, 23.091], [2.793, 7.69, 16.047], [1.895, 5.657, 19.476], [9.308, 9.399, 16.152], [6.866, 2.368, 23.52], [8.143, 9.725, 17.779], [6.843, 8.028, 17.57], [10.366, 3.803, 21.989], [10.078, 1.314, 19.163], [5.127, 5.205, 21.507], [10.372, -0.074, 23.465], [1.616, -0.04, 21.508], [5.122, 6.464, 23.088], [6.994, 1.334, 19.538], [3.694, 6.75, 19.51], [10.375, 7.618, 23.518], [8.623, 7.933, 21.705], [5.124, 7.932, 21.7], [0.465, 9.586, 17.518], [9.271, 4.587, 17.662], [5.12, 1.217, 23.091], [6.95, 4.043, 19.752], [5.238, 5.436, 19.237], [8.912, 3.365, 14.46], [6.579, 2.738, 18.11], [5.257, 9.311, 17.734], [1.617, 1.218, 23.09], [1.706, 7.436, 18.404], [1.616, 2.684, 21.698], [1.619, 6.468, 23.085], [3.264, 9.696, 19.43], [5.189, 6.808, 17.5], [10.825, 3.044, 18.174], [6.876, -0.073, 23.463], [5.119, 2.679, 21.696], [3.369, 5.175, 23.45], [10.372, 9.055, 21.992], [8.615, 5.21, 21.508], [3.368, 3.798, 21.986], [8.617, 2.684, 21.7], [1.611, 5.208, 21.505], [10.578, 2.541, 16.256], [3.473, 4.258, 19.879], [6.821, 9.252, 19.88], [1.514, 7.42, 14.649], [9.43, 7.366, 17.255], [3.37, 7.615, 23.516], [1.931, 1.743, 18.369], [5.246, 0.038, 19.329], [10.334, 3.968, 19.928], [6.87, 5.175, 23.464], [5.302, 4.187, 17.709], [6.87, 7.617, 23.522], [3.599, 7.994, 17.836], [6.875, 9.05, 21.994], [8.628, -0.04, 21.51], [1.331, 0.076, 19.135], [8.768, 5.391, 19.459], [6.868, 3.802, 21.991], [1.67, 4.5, 17.881], [10.367, 2.369, 23.518], [3.37, -0.074, 23.459], [8.621, 6.465, 23.092], [3.368, 2.367, 23.516], [7.57, 8.423, 15.699], [10.255, 9.223, 19.862], [1.622, 7.935, 21.694], [10.366, 5.176, 23.46], [3.373, 9.051, 21.991], [10.288, 4.501, 13.776], [10.331, 6.565, 19.671], [8.978, 9.388, 10.633], [1.259, 3.868, 13.114], [10.583, 5.733, 15.072], [7.236, 4.309, 14.576], [10.558, 7.961, 18.542], [2.213, 9.11, 13.647], [7.191, 6.572, 19.014], [0.077, 8.526, 11.908], [8.132, 7.3, 13.781], [7.835, 5.653, 15.513], [3.41, 2.97, 17.161], [9.293, 0.642, 15.07], [10.25, 8.487, 14.655], [9.344, 5.795, 16.373], [0.33, -0.056, 13.348], [7.965, 2.258, 16.735]]}, "run_times": ["melt and quench of 2 cells with the learned potential PET-MAD, 64 runs (162 atoms): 1,917 to 4,628 s each on 4 vCPUs (AMD EPYC, Intel Xeon).", "r²SCAN relaxation, 128 runs (162 atoms): 103 to 1,247 s each on 16 vCPUs (AMD EPYC, Intel Xeon).", "HSE06 single point, 4 runs (162 atoms): 404 to 486 s each on 16 vCPUs (AMD EPYC)."]}